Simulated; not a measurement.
{"formula": "RbCuWS4", "space_group": "P2_1/m", "property": "electric field gradients and quadrupole couplings", "method": {"name": "r²SCAN+rVV10", "program": "dft", "known_error": "In our tests on 74 crystals, 83 quadrupole couplings of various elements lay typically 10% from the measured ones, and within 25% four times in five, though small ones can be far off."}, "notes": ["The gradients are for atoms at rest. Vzz is the tensor's principal value of largest size. A coupling is the size of eQVzz/h, for the isotope's tabulated quadrupole moment Q (Stone, IAEA, INDC(NDS)-0833, 2021). A site's number counts its element's sites in the structure's order.", "Spin–orbit coupling is left out, which can move the gradients at and beside W. In our tests it moved some heavy elements' by next to nothing, and Bi's in Bi₂Se₃ by over half.", "We haven't compared a gradient at W with measurement, so the known error doesn't cover it.", "The remaining notes are on the crystal's structure and ground state.", "r²SCAN+rVV10 puts Cu's and Ag's filled d levels too high, so such a compound's gap is typically 0.6 to 1.1 eV too narrow, and can close."], "caution": "Some of these results are doubtful; see the notes after them.", "values": {"sites": {"Rb": {"Vzz_1e21_V_per_m2": -0.89, "asymmetry": 0.24, "isotope": "87Rb", "quadrupole_coupling_size_MHz": 2.88, "highest_NQR_line_MHz": 1.45}, "Cu": {"Vzz_1e21_V_per_m2": -1.65, "asymmetry": 0.26, "Vzz_axis": "at 35° to its shortest bond (to S)", "isotope": "63Cu", "quadrupole_coupling_size_MHz": 8.75, "highest_NQR_line_MHz": 4.43}, "W": {"Vzz_1e21_V_per_m2": -7.31, "asymmetry": 0.22}, "S1": {"Vzz_1e21_V_per_m2": -3.53, "asymmetry": 0.49, "isotope": "33S", "quadrupole_coupling_size_MHz": 5.93, "highest_NQR_line_MHz": 3.08}, "S2": {"Vzz_1e21_V_per_m2": 4.12, "asymmetry": 0.66, "isotope": "33S", "quadrupole_coupling_size_MHz": 6.91, "highest_NQR_line_MHz": 3.69}, "S3": {"Vzz_1e21_V_per_m2": 3.78, "asymmetry": 0.81, "isotope": "33S", "quadrupole_coupling_size_MHz": 6.34, "highest_NQR_line_MHz": 3.5}}}, "structure": {"cell": {"a": 5.433, "b": 7.203, "c": 9.466, "beta": 106.58}, "sites": [["Rb", "2e", 0.1956, 0.25, 0.3611], ["Cu", "2e", 0.6466, 0.25, 0.7916], ["W", "2e", 0.1469, 0.25, 0.7905], ["S", "2e", 0.8072, 0.25, 0.5898], ["S", "2e", 1.0076, 0.25, 0.986], ["S", "4f", 0.3832, 0.0005, 0.7923]], "relaxed_in": "r²SCAN+rVV10", "starting_structure": "a calculated one from the Alexandria database"}, "ground_state": {"method": "r²SCAN+rVV10", "program": "dft", "energy_above_hull_meV_per_atom": 31, "magnetic_order": "none"}, "notes_on_the_results": {"notes": ["By Löwdin's projections, Cu's d orbitals hold 9.68 electrons, and dxy + dx²−y² − (dxz + dyz)/2 − dz² is +0.04, with z along the axis of Vzz. These counts move charge from anions to cations, so they compare only between sites with like neighbours, and to about 0.03 electron. A positive imbalance makes Vzz more positive, but uneven p orbitals, which aren't counted, often outweigh it.", "Where the asymmetry is near 1, Vzz's sign and axis say little.", "The remaining notes are on the crystal's structure and ground state.", "The crystal lies 31 meV per atom above another structure of this formula, one from our own calculations in space group I-4."]}, "run_times": {"this_property": ["r²SCAN+rVV10 single point with electric field gradients (14 atoms, 112 k-points): 14 s on 16 vCPUs (Intel Xeon).", "r²SCAN+rVV10 single point (14 atoms, 112 k-points): 9 s on 16 vCPUs (AMD EPYC).", "Together these used 6.1 vCPU-minutes."]}}